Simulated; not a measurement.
{"formula": "NaV2O4", "space_group": "P-1", "property": "relaxed structure and ground state", "method": {"name": "revPBE", "program": "dft", "in_general": "The crystal is relaxed with density functional theory in a plane-wave PAW code, using revPBE, a GGA functional, with spin. DFT starts from a learned potential's guess (PET-MAD or PET-OMat) where that lies near the starting structure, and from the starting structure too where the guess goes far. A few collinear magnetic orders are tried wherever a moment survives, and the relaxation keeps the starting symmetry unless such an order lowers it. All this is at 0 K, for perfectly ordered crystals, without zero-point energy, spin–orbit coupling, a Hubbard U or long-range dispersion forces.", "caveats": ["The ground state's runs didn't search the filling of the open d or f shell, so a state of lower energy, perhaps with a gap, may have been missed."]}, "notes": ["The crystal began in space group C2/c with 14 atoms in the primitive cell, and lost some of that symmetry."], "caution": "Some of these results are doubtful; see the notes after them.", "values": {"volume_Å3_per_atom": 12.35, "density_g_per_cm3": 3.63, "formation_energy_eV_per_atom": -2.118, "band_gap_eV": 0.0, "magnetic_order": "ferromagnetic", "net_spin_moment_μB_per_formula_unit": 3.0, "largest_atomic_spin_moment_μB": 1.15}, "structure": {"cell": {"a": 5.04, "b": 5.818, "c": 6.149, "alpha": 103.94, "beta": 98.54, "gamma": 90.05}, "sites": [["Na", "2i", 0.2033, 0.2434, 0.4936], ["V", "2i", 0.2388, 0.3834, 0.0082], ["V", "2i", 0.2426, 0.8665, 0.9986], ["O", "2i", 0.048, 0.5711, 0.8021], ["O", "2i", 0.0504, 0.0801, 0.816], ["O", "2i", 0.4374, 0.1682, 0.1684], ["O", "2i", 0.4544, 0.6681, 0.1741]], "relaxed_in": "revPBE", "starting_structure": "a measured one from the Crystallography Open Database", "before_relaxation": {"space_group": "C2/c", "cell": {"a": 11.841, "b": 5.71, "c": 4.971, "beta": 105.32}, "sites": [["Na", "4e", 0, 0.199, 0.25], ["V", "8f", 0.2487, 0.1334, 0.7698], ["O", "8f", 0.1478, 0.124, 0.0176], ["O", "8f", 0.1614, 0.372, 0.5318]]}}, "measured": ["The calculation began from the structure of COD 4330682 (Didier et al., Inorganic Chemistry, 2012, doi:10.1021/ic301505e)."], "notes_on_the_results": {"notes": ["Relaxed NaV₂O₄: space group P-1, 14 atoms in the primitive cell, 12.35 Å³ per atom, 3.63 g/cm³", "Neighbours: Na has 6 O at 2.42 to 2.61 Å [distorted NaO₆ trigonal prism]. V1 and V2 have 6 O at 1.95 to 2.02 Å [VO₆ octahedron, angles 82 to 97°]. O1 and O2 have 3 V at 1.97 to 2.02 Å and 2 Na at 2.52 to 2.61 Å. O3 and O4 have 3 V at 1.95 to 2.02 Å and 1 Na at 2.42 Å. The shortest V–V distance is 2.76 Å, Na–V 3.05 Å and Na–Na 3.52 Å.", "Formation energy: −2.118 eV per atom, from bcc Na (space group Im-3m), bcc V (space group Im-3m) and O₂ molecules.", "Magnetism: undecided, since an order that lay near or below parallel spins in rougher runs has no final run on this structure. The results here are for the lowest that has one, which is ferromagnetic, with a net moment of 3.00 μB per formula unit (μ₀M = 0.404 T). The moments within atomic spheres, whose radii are about 0.4 of each atom's shortest bond and so grow with it, are V1 1.10, V2 1.15 μB.", "This is the lowest state found from 25 collinear starts. On one structure from earlier in the search, far from the final one, rougher runs with fewer k-points give the states these energies in meV per V, by the share of V–V pairs that are opposed: parallel, 0; none at 2.89 Å and all at 6.11 Å, +0.1; 1/3 at 2.89 Å and none at 6.11 Å, +13.5; 2/3 at 2.89 Å and all at 6.11 Å, +29. With each relaxed and with the full k-points, the best other state of short period (1/3 at 2.89 Å and half at 6.11 Å) lies 6.3 meV per V higher. An order that turns over less often, as with two layers up and two down, or unevenly, as with one spin in four, lies closer to parallel spins, at +0.5 meV per V with the full k-points, but isn't counted as the best other state. The list leaves out further states, from +37 up.", "Parallel spins gain 13.8 meV per V by a distortion that changes the crystal's symmetry, to which an opposed order led.", "Another order, which lay 0.1 meV per V above parallel spins in the rougher runs, has no final run on this state's structure. So their lead may be smaller, and none is counted.", "Band gap (revPBE): none, so it is a metal. The density of states at the Fermi level, averaged over about 0.1 eV, is 0.38 per eV per atom. Its spin polarisation is 100%, in favour of the majority spin. It is a half-metal: the minority spin has a gap of 3.00 eV, with the Fermi level 2.69 eV above the gap's lower edge."], "on_the_method": {"caveats": ["Another order, which lay 0.1 meV per V above parallel spins in the rougher runs, has no final run on this state's structure. So their lead may be smaller, and none is counted."]}}, "run_times": {"this_calculation": ["revPBE single point, 15 runs (14 atoms): from 6 s (60 k-points, spin-polarised) to 19 s (120 k-points, spin-polarised, light settings) on 4 vCPUs (AMD EPYC), summing to 2.3 min.", "revPBE single point, 29 runs: from 5 s (14 atoms, 120 k-points, spin-polarised, light settings) to 58 s (56 atoms, 144 k-points, spin-polarised) on 16 vCPUs, summing to 8.2 min.", "revPBE relaxation, 14 runs: from 16 s (28 atoms, 120 k-points, spin-polarised, 2 steps) to 1.8 min (56 atoms, 60 k-points, spin-polarised, 11 steps) on 16 vCPUs, summing to 10 min.", "revPBE single point, 2 runs (28 atoms, 60 k-points, spin-polarised, light settings): 2.5 to 3.9 min each on 16 vCPUs (AMD EPYC).", "revPBE single point with band energies, 2 runs (14 atoms, 540 k-points, spin-polarised): 20 s (bands at 22 k-points) and 36 s (bands at 621 k-points) on 16 vCPUs (AMD EPYC).", "Together these used 7.1 vCPU-hours."]}}